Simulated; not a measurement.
{"formula": "Y3Ni7Cu2", "space_group": "R-3m", "property": "electric field gradients and quadrupole couplings", "method": {"name": "r²SCAN", "program": "our DFT code", "known_error": "In our tests on 74 crystals, 83 quadrupole couplings of various elements lay typically 10% from the measured ones, and within 25% four times in five, though small ones can be far off."}, "notes": ["The gradients are for atoms at rest. Vzz is the tensor's principal value of largest size. A coupling is the size of eQVzz/h, for the isotope's tabulated quadrupole moment Q (Stone, IAEA, INDC(NDS)-0833, 2021). A site's number counts its element's sites in the structure's order."], "caution": "Some of these results are doubtful; see the notes after them.", "structure": {"cell": {"a": 4.974, "c": 24.071}, "sites": [["Y", "3a", 0, 0, 0], ["Y", "6c", 0, 0, 0.1392], ["Ni", "3b", 0, 0, 0.5], ["Ni", "18h", 0.1662, 0.8338, 0.2506], ["Cu", "6c", 0, 0, 0.3335]], "relaxed_in": "r²SCAN", "starting_structure": "a calculated one from the Alexandria database"}, "values": {"sites": {"Y1": {"Vzz_1e21_V_per_m2": 6.62, "asymmetry": 0.0}, "Y2": {"Vzz_1e21_V_per_m2": -0.12, "asymmetry": 0.0}, "Ni1": {"Vzz_1e21_V_per_m2": -1.84, "asymmetry": 0.0, "isotope": "61Ni", "quadrupole_coupling_size_MHz": 7.22, "highest_NQR_line_MHz": 3.61}, "Ni2": {"Vzz_1e21_V_per_m2": -3.56, "asymmetry": 0.7, "isotope": "61Ni", "quadrupole_coupling_size_MHz": 13.9, "highest_NQR_line_MHz": 7.53}, "Cu": {"Vzz_1e21_V_per_m2": -4.39, "asymmetry": 0.0, "Vzz_axis": "along c", "isotope": "63Cu", "quadrupole_coupling_size_MHz": 23.4, "highest_NQR_line_MHz": 11.7}}}, "ground_state": {"method": "r²SCAN", "program": "our DFT code", "energy_above_hull_meV_per_atom": 0, "magnetic_order": "none"}, "notes_on_the_results": {"notes": ["By Löwdin's projections, Cu's d orbitals hold 9.72 electrons, and dxy + dx²−y² − (dxz + dyz)/2 − dz² is +0.03, with z along the axis of Vzz. These counts move charge from anions to cations, so they compare only between sites with like neighbours, and to about 0.03 electron. A positive imbalance makes Vzz more positive, but uneven p orbitals, which aren't counted, often outweigh it.", "The gradient at Ni1 and Ni2 is less sure than the known error says. In our repeats of gradients over 0.3 × 10²¹ V/m² that passed our other checks, our DFT code's and VASP's sizes differed by over a quarter at 17 of 48 sites of Ni and 12 of 44 of Ir, against 4% of all others.", "At Y1, Y2, Ni1 and Ni2, a coarser mesh of k-points may change the gradient by up to a quarter, or by 0.04 × 10²¹ V/m² where it is small."]}, "run_times": {"this_property": ["Our DFT code, r²SCAN single point with electric field gradients (12 atoms, 1,323 k-points): 15 s on 16 vCPUs (AMD EPYC).", "Our DFT code, r²SCAN single point with electric field gradients (12 atoms, 500 k-points): 30 s on 4 vCPUs (AMD EPYC).", "Our DFT code, r²SCAN single point (12 atoms, 500 k-points): 39 s on 4 vCPUs (AMD EPYC).", "Together these used 8.6 vCPU-minutes."]}}